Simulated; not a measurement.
{"defect": "interstitial Ge", "place": "8.0 Å into the Si from interface 1, the (001) interface of Si₀.₇₅Ge₀.₂₅ under Si", "stack": "Si₀.₇₅Ge₀.₂₅ on Si(001)", "series": ["interstitial Ge in a stack of Si₀.₇₅Ge₀.₂₅ on Si(001), by its depth at interface 1, the (001) interface of Si₀.₇₅Ge₀.₂₅ under Si"], "model": "The clean cell has 240 atoms and is 12.2 × 12.2 Å in the plane. It repeats 17 Å of Si₀.₇₅Ge₀.₂₅ and 16 Å of Si, with no vacuum. The cell is a coherent (001) superlattice of 17 Å of Si₀.₇₅Ge₀.₂₅ and 16 Å of Si, with Si's r²SCAN lattice constant in the plane (a = 5.444 Å). The Si₀.₇₅Ge₀.₂₅ is compressed by 0.9%. The alloy is quasi-random, with nearly its mean composition in each plane, and its band edges are those of a small cell that was chosen to match larger random ones'. It was built from the ideal lattices, and r²SCAN relaxed its atoms and, with the alloy ordered, its period.", "method": "Plane-wave PAW DFT in our DFT code, with waves that fade out about a cutoff of 510 eV and end at 561, the one k-point (¼, ¼, ¼) and 0.01 eV of Gaussian smearing. The meta-GGA r²SCAN and the screened hybrid HSE06 each relaxed all the atoms, at a fixed lattice. The learned potential PET-MAD, which knows no charge, relaxed 68 starts near this site and proposed 29 forms. Rough neutral single points, and then the relaxed states' orbitals, suggested which charges could be stable with the Fermi level between about -0.3 and 1.1 eV on HSE06's scale below. No charge past ±4 was tried, nor past ±2 in a cell that differs from the clean one only by an O atom or an added H. r²SCAN relaxed the likeliest forms, and some that were built by rule, with the charge +2, +1, 0, −1 or −2. In each charge that it held, it also relaxed any new form among the lowest two that another learned potential found from those forms and 32 or more distortions. That search had two rounds, whose starts and forms are counted together, repeats included. The second had more and other distortions, and handed up to twice as many forms to r²SCAN. HSE06 relaxed the lowest of them and further starts, with the charge +2, +1, 0, −1 or −2. Each charge's lowest state was then solved again, in every functional, with a free spin and a search for lower electronic states. A charge counts only if it stays at the defect. Its periodic images are removed by this study's own solution of Komsa and Pasquarello's model, with a Gaussian charge and a fitted dipole between layers of calculated permittivity, lined up at the far atoms. As a check, HSE06 relaxed each state again in a cell of twice the area, without that search. A layer's band edges are calculated apart, in the same functional on a k-mesh, and lined up by the potential at its inner atoms. They are the bulk material's, and lack a thin layer's confinement, though a monolayer's are those of the lone sheet. A crystal's have r²SCAN's shift from spin–orbit coupling, which nothing else has, and a glass's lie in the tails of its bands. No energy has vibrations or temperature.", "known_errors": "Against 10 measured levels of dangling bonds at Si and SiC under SiO₂, HSE06 was 0.58 eV off on average (28% of the gap). That failed our check, as it did no better between like cases than predicting no change. On Si its +1/0 levels were on average 0.31 eV too low (28%), and its 0/−1 levels 0.13 eV too high (12%). On SiC those of a C adatom over a second-layer C, which may not be the measured centre, were 2.01 eV too high (62%). Against 46 measured levels of main-group defects in bulk crystals, placed in the middle of such stacks' channels, HSE06 gave a value for 43, and was 0.13 eV off on average (7% of the gap). That missed our marks, but beat predicting no change between like cases. Against 24 measured levels of transition metals placed likewise, HSE06 was 0.18 eV off on average (13% of the gap). That passed our check. Against 7 measured valence offsets of heterojunctions, HSE06 was 0.12 eV off on average (23% of their size). That missed our marks, but beat predicting no change between like cases. HSE06's isotropic hyperfine couplings were a median of 22% from 9 measured ones. That missed our marks, but beat predicting no change between like cases. This stack's HSE06 barrier for holes from Si₀.₇₅Ge₀.₂₅ into Si, as a mean over its interfaces, is 0.04 eV (21%) over the median of 4 laboratories' measurements. A 4×4 k-mesh moved r²SCAN's formation energies of seven defects by up to 0.03 eV (about 1%) in a stack on Si that is 12 Å wide, and a Si vacancy's by 0.18 eV (about 5%) in one of 11 Å. The search for forms had one round unless the method says two, and it can miss a lower one, above all in a glass. After one round, a harder search put some charge over 0.1 eV lower in r²SCAN in 18 of 70 random defects, by 0.55 eV on average (19% of those formation energies) and up to 1.3. After two, a third round did so in 8 of 50 others, by 0.47 eV on average (23% of those formation energies) and up to 1.0. A state with fewer than two unpaired electrons had our DFT code's light search for lower electronic states, and its standard one lowered none of 180 such states. In 139 defects, VASP's r²SCAN levels on the same structures differed by 0.02 eV on average (0.8% of the first layer's HSE06 gap).", "notes": ["In HSE06 these atoms have left their sites in the clean stack, by up to 3.0 Å: in charge +2, +1 and −1, Si180. The energies and levels of such a charge include that rearrangement.", "In HSE06's charge +2 and +1 the added atom has pushed one of the stack's own over 2 Å away. The place given is the added atom's, and the trap may lie several Å from it.", "In charge −1 it lies 6.8 Å into the Si from interface 1, the (001) interface of Si₀.₇₅Ge₀.₂₅ under Si."], "conventions": "Edges, levels and orbitals count from each functional's own valence edge of Si₀.₇₅Ge₀.₂₅, where that layer comes nearest to the defect. A formation energy has the Fermi level there, and exchanges atoms with Ge. A solid element has its r²SCAN structure, a dense k-mesh, and no spin unless it's Cr, Mn, Fe, Co or Ni. Atoms keep their numbers in the clean stack. The near atoms' places count from the defect's centre, with z across the layers. Each is at its periodic image nearest that, so a bond may cross the cell's edge. An IAO charge is an atom's charge in our DFT code's intrinsic atomic orbitals. A distortion includes any shift of whole layers against each other, which so small a cell can exaggerate.", "band_edges_eV": {"HSE06": {"Si₀.₇₅Ge₀.₂₅": {"valence": 0.0, "conduction": 0.91}, "Si": {"valence": -0.26, "conduction": 0.86}}, "HISS": {"Si₀.₇₅Ge₀.₂₅": {"valence": 0.0, "conduction": 1.17}, "Si": {"valence": -0.28, "conduction": 1.12}}, "TASK": {"Si₀.₇₅Ge₀.₂₅": {"valence": 0.0, "conduction": 0.83}, "Si": {"valence": -0.25, "conduction": 0.75}}, "r²SCAN": {"Si₀.₇₅Ge₀.₂₅": {"valence": 0.0, "conduction": 0.57}, "Si": {"valence": -0.24, "conduction": 0.52}}, "G₀W₀ from HSE06, in the bulk crystal, on HSE06's scale, with no like correction to the defect's levels": {"known_error": "G₀W₀'s edges aren't shown to be better than the hybrids'. It has no vertex terms or vibrations, its gap of Si is 1.41 eV, or 26% over the 1.12 measured at room temperature, and a start from r²SCAN made seven crystals' gaps 6 to 15% narrower.", "Si₀.₇₅Ge₀.₂₅": {"valence": -0.55, "conduction": 0.62}, "Si": {"valence": -0.81, "conduction": 0.6}}}, "lowest held charges as the Fermi level rises through the gap of Si₀.₇₅Ge₀.₂₅": {"HSE06": ["+2", "0", "−1"], "HISS": ["+2", "0", "−1"], "TASK": ["+2", "0", "−1"], "r²SCAN": ["+2", "0", "−1"]}, "charge_transition_levels": [{"charges": "+2/+1", "eV": {"HSE06": 0.48, "HISS": 0.61, "TASK": 0.3, "r²SCAN": 0.24}, "against Si₀.₇₅Ge₀.₂₅": {"in the gap": ["HSE06", "HISS", "TASK", "r²SCAN"]}, "in_HSE06": {"both_charges_can_be_the_lowest": false, "mass_weighted_distortion_angstrom_root_u": 2.9, "note": "The two charges differ in their bonds, so the distortion and any relaxation energy include that rebonding, which may have a barrier.", "from the edges of Si₀.₇₅Ge₀.₂₅, eV": {"over_valence": 0.48, "under_conduction": 0.43}, "from the edges of Si, eV": {"over_valence": 0.75, "under_conduction": 0.38}, "at the fixed atoms of charge +1": {"vertical_level_eV": 0.17, "relaxation_energy_eV": 0.31}, "eV in a cell of twice the area": 0.46}}, {"charges": "+2/0", "eV": {"HSE06": 0.38, "HISS": 0.52, "TASK": 0.27, "r²SCAN": 0.23}, "against Si₀.₇₅Ge₀.₂₅": {"in the gap": ["HSE06", "HISS", "TASK", "r²SCAN"]}, "in_HSE06": {"both_charges_can_be_the_lowest": true, "mass_weighted_distortion_angstrom_root_u": 25.9, "note": "The two charges differ in their bonds, so the distortion and any relaxation energy include that rebonding, which may have a barrier.", "from the edges of Si₀.₇₅Ge₀.₂₅, eV": {"over_valence": 0.38, "under_conduction": 0.53}, "from the edges of Si, eV": {"over_valence": 0.64, "under_conduction": 0.49}, "eV in a cell of twice the area": 0.35}}, {"charges": "+1/0", "eV": {"HSE06": 0.27, "HISS": 0.43, "TASK": 0.24, "r²SCAN": 0.21}, "against Si₀.₇₅Ge₀.₂₅": {"in the gap": ["HSE06", "HISS", "TASK", "r²SCAN"]}, "in_HSE06": {"both_charges_can_be_the_lowest": false, "mass_weighted_distortion_angstrom_root_u": 26.9, "note": "The two charges differ in their bonds, so the distortion and any relaxation energy include that rebonding, which may have a barrier.", "from the edges of Si₀.₇₅Ge₀.₂₅, eV": {"over_valence": 0.27, "under_conduction": 0.64}, "from the edges of Si, eV": {"over_valence": 0.53, "under_conduction": 0.59}, "at the fixed atoms of charge 0": {"vertical_level_eV": -0.21, "relaxation_energy_eV": 0.48}, "eV in a cell of twice the area": 0.25}}, {"charges": "0/−1", "eV": {"HSE06": 0.82, "HISS": 1.06, "TASK": 0.68, "r²SCAN": 0.51}, "against Si₀.₇₅Ge₀.₂₅": {"in the gap": ["HSE06", "HISS", "TASK", "r²SCAN"]}, "in_HSE06": {"both_charges_can_be_the_lowest": true, "mass_weighted_distortion_angstrom_root_u": 18.5, "note": "The two charges differ in their bonds, so the distortion and any relaxation energy include that rebonding, which may have a barrier.", "from the edges of Si₀.₇₅Ge₀.₂₅, eV": {"over_valence": 0.82, "under_conduction": 0.09}, "from the edges of Si, eV": {"over_valence": 1.08, "under_conduction": 0.05}, "at the fixed atoms of charge −1": {"vertical_level_eV": 0.77, "relaxation_energy_eV": 0.05}, "eV in a cell of twice the area": 0.84}}], "U = E(q+1) + E(q−1) − 2E(q), in eV, by q": {"+1": {"HSE06": -0.21, "HISS": -0.18, "TASK": -0.06, "r²SCAN": -0.03}, "0": {"HSE06": 0.55, "HISS": 0.63, "TASK": 0.45, "r²SCAN": 0.3}}, "charge_states": [{"charge": "+2", "formation_energy_eV": {"HSE06": 3.34, "HISS": 3.48, "r²SCAN": 3.68}, "in_HSE06": {"net_spin_moment_mu_B": 0, "atoms": [{"atom": "Ge241", "bonds_angstrom": {"Si190": 2.396, "Si185": 2.397, "Si170": 2.476, "Si165": 2.476}, "bond_angles_degrees": [108.3, 108.4, 108.4, 108.5, 110.8, 112.5], "iao_charge": -0.06}, {"atom": "Si180", "bonds_angstrom": {"Si150": 2.469, "Si145": 2.473, "Si170": 2.474, "Si165": 2.474}, "bond_angles_degrees": [109.0, 109.1, 109.2, 109.2, 109.3, 110.9], "iao_charge": 0.3, "iao_charge_in_the_clean_stack": 0.0}, {"atom": "Si185", "bonds_angstrom": {"Si175": 2.347, "Si195": 2.352, "Si200": 2.352, "Ge241": 2.397}, "bond_angles_degrees": [107.0, 107.1, 109.5, 110.7, 111.2, 111.2], "iao_charge": 0.03, "iao_charge_in_the_clean_stack": 0.0}, {"atom": "Si190", "bonds_angstrom": {"Si173": 2.346, "Si192": 2.351, "Si196": 2.352, "Ge241": 2.396}, "bond_angles_degrees": [107.0, 107.0, 109.6, 110.8, 111.0, 111.2], "iao_charge": 0.03, "iao_charge_in_the_clean_stack": 0.0}], "new_bonds_angstrom": {"Si145–Si180": 2.47, "Si150–Si180": 2.47, "Si165–Ge241": 2.48, "Si170–Ge241": 2.48, "Si185–Ge241": 2.4, "Si190–Ge241": 2.4}, "broken_bonds_angstrom": {"Si180–Si185": 4.6, "Si180–Si190": 4.59}, "largest_move_of_a_host_atom_angstrom": {"within 5 Å": 2.72, "beyond": 0.12}, "included_correction_for_periodic_images_eV": 0.09, "near_atoms_angstrom": {"Si190": [-0.42, 1.05, 0.96], "Si173": [1.37, 1.64, -0.45], "Ge241": [-2.31, 0.42, -0.37], "Si192": [0.13, -0.81, 2.29], "Si162": [1.97, -0.19, -1.8], "Si170": [-1.66, -1.51, -1.78], "Si182": [0.75, -2.63, 0.93], "Si177": [2.56, -2.03, -0.45], "Si152": [0.18, -0.82, -3.19], "Si172": [-1.06, -3.32, -0.39], "Si196": [-1.09, 2.87, 2.29], "Si180": [-2.3, 0.42, -3.18], "Si166": [0.76, 3.46, -1.8], "Si183": [3.18, 2.25, 0.92], "Si202": [1.96, -0.19, 3.64], "Si165": [-2.95, 2.35, -1.78], "Si185": [-4.2, -0.21, 0.96], "Si200": [-3.53, -2.03, 2.29], "Si150": [-0.4, 1.06, -4.62], "Si195": [-4.75, 1.65, 2.29], "Si175": [-5.98, -0.8, -0.45], "Si145": [-4.21, -0.22, -4.62]}}, "change of HSE06's formation energy in a cell of twice the area, eV": 0.06, "higher_forms_without_the_electronic_search": {"HSE06": [{"eV_higher": 0.08, "net_spin_moment_mu_B": 0, "new_bonds_angstrom": {"Si155–Si180": 2.42, "Si156–Si180": 2.36, "Si165–Si168": 2.47, "Si165–Si185": 2.47, "Si165–Si188": 2.48, "Si170–Ge241": 2.4, "Si171–Si180": 2.42, "Si180–Ge241": 2.48, "Si185–Ge241": 2.48, "Si190–Ge241": 2.4}, "broken_bonds_angstrom": {"Si155–Si165": 2.78, "Si156–Si165": 4.83, "Si165–Si171": 2.78, "Si170–Si180": 3.95, "Si180–Si185": 4.08, "Si180–Si190": 3.96}}], "r²SCAN": [{"eV_higher": 0.09, "net_spin_moment_mu_B": 0, "new_bonds_angstrom": {"Si155–Si180": 2.42, "Si156–Si180": 2.37, "Si165–Si168": 2.46, "Si165–Si185": 2.46, "Si165–Si188": 2.46, "Si170–Ge241": 2.39, "Si171–Si180": 2.42, "Si180–Ge241": 2.47, "Si185–Ge241": 2.47, "Si190–Ge241": 2.39}, "broken_bonds_angstrom": {"Si155–Si165": 2.79, "Si156–Si165": 4.83, "Si165–Si171": 2.78, "Si170–Si180": 3.94, "Si180–Si185": 4.06, "Si180–Si190": 3.95}}, {"eV_higher": 0.13, "net_spin_moment_mu_B": 0, "new_bonds_angstrom": {"Si152–Ge241": 2.5, "Si156–Ge241": 2.5, "Si173–Ge241": 2.5, "Si180–Ge241": 2.5}}, {"eV_higher": 0.16, "net_spin_moment_mu_B": 0, "new_bonds_angstrom": {"Si155–Si180": 2.46, "Si160–Si180": 2.46, "Si165–Ge241": 2.48, "Si170–Ge241": 2.47, "Si175–Si180": 2.46, "Si180–Ge241": 2.5, "Si185–Ge241": 2.48, "Si190–Ge241": 2.4}, "broken_bonds_angstrom": {"Si165–Si180": 2.78, "Si170–Si180": 2.79, "Si180–Si185": 2.79, "Si180–Si190": 4.9}}]}}, {"charge": "+1", "formation_energy_eV": {"HSE06": 3.83, "HISS": 4.09, "r²SCAN": 3.92}, "in_HSE06": {"net_spin_moment_mu_B": 1, "atoms": [{"atom": "Ge241", "bonds_angstrom": {"Si190": 2.391, "Si185": 2.392, "Si170": 2.422, "Si165": 2.431}, "bond_angles_degrees": [107.8, 107.9, 109.8, 109.9, 109.9, 111.5], "iao_charge": -0.07}, {"atom": "Si170", "bonds_angstrom": {"Si160": 2.373, "Si152": 2.374, "Si172": 2.386, "Ge241": 2.422}, "bond_angles_degrees": [106.7, 108.3, 108.4, 110.7, 110.8, 111.8], "iao_charge": 0.01, "iao_charge_in_the_clean_stack": 0.0}, {"atom": "Si180", "bonds_angstrom": {"Si150": 2.411, "Si145": 2.413, "Si165": 2.431, "Si140": 2.515, "Si156": 2.53, "Si155": 2.53}, "iao_charge": 0.06, "iao_charge_in_the_clean_stack": 0.0}, {"atom": "Si185", "bonds_angstrom": {"Si195": 2.35, "Si200": 2.35, "Si175": 2.351, "Ge241": 2.392}, "bond_angles_degrees": [107.6, 107.8, 109.2, 110.5, 110.8, 110.8], "iao_charge": 0.03, "iao_charge_in_the_clean_stack": 0.0}, {"atom": "Si190", "bonds_angstrom": {"Si192": 2.349, "Si173": 2.35, "Si196": 2.351, "Ge241": 2.391}, "bond_angles_degrees": [107.6, 107.7, 109.2, 110.3, 110.9, 111.0], "iao_charge": 0.03, "iao_charge_in_the_clean_stack": 0.0}], "new_bonds_angstrom": {"Si140–Si180": 2.51, "Si145–Si180": 2.41, "Si150–Si180": 2.41, "Si155–Si180": 2.53, "Si156–Si180": 2.53, "Si165–Ge241": 2.43, "Si170–Ge241": 2.42, "Si185–Ge241": 2.39, "Si190–Ge241": 2.39}, "broken_bonds_angstrom": {"Si170–Si180": 2.8, "Si180–Si185": 4.86, "Si180–Si190": 4.85}, "largest_move_of_a_host_atom_angstrom": {"within 5 Å": 3.03, "beyond": 0.15}, "hirshfeld_spins": {"Si180": 0.21, "Si150": 0.05, "Si165": 0.05, "Si145": 0.05}, "hyperfine_couplings_MHz": [{"atom": "Si180", "isotope": "Si-29", "isotropic": -92.2, "principal_values": [-158.4, -59.1, -59.0]}, {"atom": "Si165", "isotope": "Si-29", "isotropic": -51.6, "principal_values": [-58.6, -48.7, -47.6]}, {"atom": "Si150", "isotope": "Si-29", "isotropic": -48.5, "principal_values": [-56.4, -44.8, -44.4]}, {"atom": "Si145", "isotope": "Si-29", "isotropic": -41.8, "principal_values": [-49.5, -38.2, -37.8]}], "localised_orbitals": [{"eV": 0.11, "spin": "up", "filling": 1.0, "share_on_the_near_atoms": 0.46, "largest_shares": {"Si180": 0.2, "Si150": 0.05, "Si165": 0.05, "Si145": 0.05}}], "included_correction_for_periodic_images_eV": 0.0, "near_atoms_angstrom": {"Si190": [-0.43, 1.04, 0.95], "Si173": [1.36, 1.63, -0.44], "Ge241": [-2.31, 0.42, -0.39], "Si192": [0.14, -0.81, 2.28], "Si162": [1.97, -0.2, -1.8], "Si182": [0.73, -2.63, 0.91], "Si170": [-1.7, -1.4, -1.86], "Si177": [2.56, -2.03, -0.44], "Si152": [0.18, -0.82, -3.19], "Si172": [-1.09, -3.23, -0.46], "Si196": [-1.09, 2.87, 2.29], "Si166": [0.76, 3.46, -1.79], "Si183": [3.18, 2.24, 0.92], "Si202": [1.96, -0.2, 3.64], "Si165": [-2.95, 2.36, -1.71], "Si185": [-4.18, -0.21, 0.96], "Si180": [-2.42, 0.77, -3.47], "Si156": [-1.07, 2.9, -3.19], "Si200": [-3.53, -2.03, 2.29], "Si150": [-0.31, 1.02, -4.61], "Si160": [-3.55, -2.06, -3.19], "Si195": [-4.75, 1.64, 2.29], "Si155": [-4.77, 1.66, -3.19], "Si175": [-5.97, -0.81, -0.44], "Si145": [-4.25, -0.29, -4.62], "Si140": [-2.3, 0.44, -5.96]}}, "change of HSE06's formation energy in a cell of twice the area, eV": 0.04, "higher_forms_without_the_electronic_search": {"HSE06": [{"eV_higher": 0.06, "net_spin_moment_mu_B": 1, "new_bonds_angstrom": {"Si145–Si180": 2.43, "Si155–Si180": 2.52, "Si160–Si180": 2.52, "Si165–Ge241": 2.53, "Si170–Ge241": 2.53, "Si180–Ge241": 2.59, "Si185–Ge241": 2.39, "Si190–Ge241": 2.4}, "broken_bonds_angstrom": {"Si180–Si185": 4.2, "Si180–Si190": 4.56}}], "r²SCAN": [{"eV_higher": 0.07, "net_spin_moment_mu_B": 1, "new_bonds_angstrom": {"Si145–Si180": 2.41, "Si155–Si180": 2.51, "Si160–Si180": 2.52, "Si165–Ge241": 2.52, "Si170–Ge241": 2.52, "Si180–Ge241": 2.59, "Si185–Ge241": 2.39, "Si190–Ge241": 2.4}, "broken_bonds_angstrom": {"Si180–Si185": 4.2, "Si180–Si190": 4.56}}]}}, {"charge": "0", "formation_energy_eV": {"HSE06": 4.1, "HISS": 4.52, "r²SCAN": 4.13}, "in_HSE06": {"net_spin_moment_mu_B": 0, "atoms": [{"atom": "Ge241", "bonds_angstrom": {"Si173": 2.375, "Si190": 2.465, "Si180": 2.55, "Si192": 2.555}, "bond_angles_degrees": [59.4, 59.4, 107.8, 112.2, 117.7, 117.9], "iao_charge": -0.09}, {"atom": "Si173", "bonds_angstrom": {"Si183": 2.33, "Si166": 2.331, "Si162": 2.361, "Ge241": 2.375}, "bond_angles_degrees": [74.4, 112.9, 113.4, 113.9, 117.8, 118.2], "iao_charge": -0.03, "iao_charge_in_the_clean_stack": 0.0}, {"atom": "Si190", "bonds_angstrom": {"Si196": 2.325, "Ge241": 2.465, "Si180": 2.487, "Si192": 2.487}, "bond_angles_degrees": [62.0, 62.1, 111.6, 112.1, 117.0, 117.2], "iao_charge": -0.05, "iao_charge_in_the_clean_stack": 0.0}], "new_bonds_angstrom": {"Si173–Ge241": 2.38, "Si180–Ge241": 2.55, "Si190–Ge241": 2.46, "Si192–Ge241": 2.55}, "broken_bonds_angstrom": {"Si173–Si190": 4.02}, "largest_move_of_a_host_atom_angstrom": {"within 5 Å": 1.41, "beyond": 0.16}, "included_correction_for_periodic_images_eV": 0.0, "near_atoms_angstrom": {"Ge241": [0.0, 0.0, 0.0], "Si173": [1.55, 1.69, -0.62], "Si190": [-1.57, 0.77, 1.74], "Si180": [-2.46, 0.38, -0.55], "Si192": [0.14, -0.93, 2.38], "Si162": [2.1, -0.19, -1.94], "Si170": [-1.67, -1.43, -1.86], "Si182": [0.75, -2.66, 0.87], "Si177": [2.57, -2.01, -0.5], "Si152": [0.18, -0.79, -3.21], "Si172": [-1.1, -3.25, -0.46], "Si196": [-1.16, 2.97, 2.36], "Si183": [3.22, 2.25, 0.9], "Si166": [0.76, 3.5, -1.87], "Si165": [-2.89, 2.29, -1.85], "Si202": [1.97, -0.17, 3.63], "Si185": [-4.19, -0.19, 0.94]}}, "change of HSE06's formation energy in a cell of twice the area, eV": 0.01, "higher_forms_without_the_electronic_search": {"HSE06": [{"eV_higher": 0.24, "net_spin_moment_mu_B": 0, "new_bonds_angstrom": {"Si140–Si180": 2.38, "Si145–Si180": 2.38, "Si150–Si180": 2.37, "Si155–Si180": 2.4, "Si156–Si180": 2.39, "Si165–Ge241": 2.38, "Si170–Ge241": 2.39, "Si185–Ge241": 2.39, "Si190–Ge241": 2.39}, "broken_bonds_angstrom": {"Si170–Si180": 3.63, "Si180–Si185": 5.4, "Si180–Si190": 5.39}}], "r²SCAN": [{"eV_higher": 0.04, "net_spin_moment_mu_B": 0, "new_bonds_angstrom": {"Si140–Si180": 2.37, "Si145–Si180": 2.37, "Si150–Si180": 2.37, "Si155–Si180": 2.38, "Si156–Si180": 2.38, "Si165–Ge241": 2.38, "Si170–Ge241": 2.4, "Si185–Ge241": 2.39, "Si190–Ge241": 2.39}, "broken_bonds_angstrom": {"Si170–Si180": 3.55, "Si180–Si185": 5.34, "Si180–Si190": 5.33}}, {"eV_higher": 0.09, "net_spin_moment_mu_B": 0, "new_bonds_angstrom": {"Si155–Si180": 2.48, "Si156–Si180": 2.48, "Si170–Ge241": 2.41, "Si180–Ge241": 2.36, "Si185–Ge241": 2.38, "Si190–Ge241": 2.38}, "broken_bonds_angstrom": {"Si170–Si180": 2.89, "Si180–Si185": 4.1, "Si180–Si190": 4.1}}, {"eV_higher": 0.29, "net_spin_moment_mu_B": 0, "new_bonds_angstrom": {"Si152–Ge241": 2.43, "Si162–Ge241": 2.42, "Si170–Ge241": 2.42, "Si173–Ge241": 2.43, "Si180–Ge241": 2.43, "Si190–Ge241": 2.43}}]}}, {"charge": "−1", "formation_energy_eV": {"HSE06": 4.92, "HISS": 5.58, "r²SCAN": 4.65}, "in_HSE06": {"net_spin_moment_mu_B": 1, "atoms": [{"atom": "Ge241", "bonds_angstrom": {"Si190": 2.344, "Si180": 2.505, "Si165": 2.525, "Si170": 2.531}, "bond_angles_degrees": [58.5, 58.8, 105.6, 112.3, 118.8, 118.9], "iao_charge": -0.19}, {"atom": "Si180", "bonds_angstrom": {"Si185": 2.295, "Si170": 2.463, "Si165": 2.468, "Ge241": 2.505}, "bond_angles_degrees": [61.0, 61.3, 109.5, 111.1, 117.7, 118.2], "iao_charge": -0.13, "iao_charge_in_the_clean_stack": 0.0}, {"atom": "Si190", "bonds_angstrom": {"Si192": 2.328, "Si196": 2.328, "Ge241": 2.344, "Si173": 2.362}, "bond_angles_degrees": [73.6, 113.3, 113.5, 114.5, 117.6, 117.8], "iao_charge": -0.02, "iao_charge_in_the_clean_stack": 0.0}], "new_bonds_angstrom": {"Si165–Ge241": 2.52, "Si170–Ge241": 2.53, "Si180–Ge241": 2.51, "Si190–Ge241": 2.34}, "broken_bonds_angstrom": {"Si180–Si190": 4.03}, "largest_move_of_a_host_atom_angstrom": {"within 5 Å": 1.4, "beyond": 0.13}, "hirshfeld_spins": {"Ge241": 0.12, "Si180": 0.1, "Si156": 0.03, "Si165": 0.03}, "hyperfine_couplings_MHz": [{"atom": "Si156", "isotope": "Si-29", "isotropic": -91.8, "principal_values": [-96.8, -90.0, -88.7]}, {"atom": "Si152", "isotope": "Si-29", "isotropic": -88.3, "principal_values": [-92.7, -86.6, -85.7]}, {"atom": "Si180", "isotope": "Si-29", "isotropic": -15.2, "principal_values": [-48.3, 1.1, 1.6]}, {"atom": "Si165", "isotope": "Si-29", "isotropic": 21.3, "principal_values": [20.1, 21.0, 22.7]}], "localised_orbitals": [{"eV": 0.79, "spin": "up", "filling": 1.0, "share_on_the_near_atoms": 0.46, "largest_shares": {"Ge241": 0.1, "Si180": 0.1, "Si165": 0.03, "Si170": 0.03}}], "included_correction_for_periodic_images_eV": 0.04, "near_atoms_angstrom": {"Si190": [-0.27, 1.1, 1.06], "Ge241": [-1.1, 0.83, -1.12], "Si173": [1.49, 1.69, -0.4], "Si192": [0.15, -0.82, 2.3], "Si162": [1.95, -0.17, -1.8], "Si182": [0.7, -2.63, 0.9], "Si170": [-1.71, -1.5, -1.9], "Si177": [2.5, -2.03, -0.47], "Si152": [0.14, -0.8, -3.2], "Si172": [-1.12, -3.24, -0.44], "Si180": [-3.48, 0.03, -1.14], "Si196": [-1.07, 2.9, 2.31], "Si166": [0.76, 3.45, -1.81], "Si183": [3.29, 2.28, 0.93], "Si202": [1.97, -0.2, 3.65], "Si165": [-2.97, 2.32, -1.91], "Si185": [-4.28, -0.24, 1.0]}}, "change of HSE06's formation energy in a cell of twice the area, eV": 0.03, "higher_forms_without_the_electronic_search": {"r²SCAN": [{"eV_higher": 0.05, "net_spin_moment_mu_B": 1, "new_bonds_angstrom": {"Si173–Ge241": 2.33, "Si180–Ge241": 2.51, "Si190–Ge241": 2.49, "Si192–Ge241": 2.52}, "broken_bonds_angstrom": {"Si173–Si190": 4.01}}]}}], "charges_tried_and_not_held": {"HSE06": {"−2": "an electron lay in the stack's own empty states, wholly or in part"}, "r²SCAN": {"−2": "an electron lay in the stack's own empty states, wholly or in part"}}, "agreement_of_the_functionals": {"formation_energies_of_one_sign": "4 of 4"}, "run_times": ["r²SCAN relaxation in our DFT code (240 atoms): 38 s on 16 vCPUs (AMD EPYC).", "search of the defect's forms with the learned potential PET-MAD, 2 runs (241 atoms): 236 to 272 s each on 16 vCPUs (AMD EPYC, Intel Xeon).", "r²SCAN single point with a search for lower states in our DFT code (240 atoms): 121 s on 16 vCPUs (AMD EPYC).", "r²SCAN rough single points on the proposed forms in our DFT code, 8 runs (241 atoms): 65 to 190 s each on 16 vCPUs (AMD EPYC 9755, Intel Xeon 6975P-C, Intel Xeon Platinum 8488C).", "r²SCAN relaxation in our DFT code, 29 runs (240 to 241 atoms): 9 to 22 s each on one H100.", "relaxations with a learned potential, and not DFT, 8 runs (241 atoms): 6 to 15 s each on one shared H100.", "r²SCAN single point with a search for lower states in our DFT code, 4 runs (241 atoms): 11 to 15 s each on one H100.", "HSE06 relaxation in our DFT code, 2 runs (240 to 480 atoms): 15 to 34 s each on one H200.", "HSE06 single point with a search for lower states in our DFT code (240 atoms): 36 s on one H200.", "HSE06 relaxation in our DFT code, 13 runs (241 to 481 atoms): 15 to 74 s each on one H100.", "HSE06 single point with a search for lower states in our DFT code, 7 runs (241 atoms): 36 to 49 s each on one H100.", "HISS single point with a search for lower states in our DFT code, 4 runs (241 atoms): 55 to 64 s each on one H100.", "HISS single point with a search for lower states in our DFT code (240 atoms): 59 s on one H200.", "TASK single point with a search for lower states in our DFT code, 4 runs (241 atoms): 11 to 17 s each on one H100.", "TASK single point with a search for lower states in our DFT code (240 atoms): 140 s on 16 vCPUs (AMD EPYC)."]}